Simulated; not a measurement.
{"formula": "Ti5AgZn4", "space_group": "P4/mmm", "property": "magnetic moments under pressure", "method": {"name": "r²SCAN, from cells of slightly less and more volume with the shape and atoms relaxed, at 0 K", "program": "dft", "known_error": "In our tests of r²SCAN on three strongly magnetic metals, the net moment's fall with pressure was within 12% of the measured one in two of them, but three times too small in YFe₂, and in 29 crystals whose d ln m/d ln V was 1 or more, another meta-GGA found no magnetic order in half, and typically differed by a factor of two in the rest."}, "notes": ["The remaining notes are on the crystal's structure and ground state.", "r²SCAN can give a metal moments that are too large, or that the real one lacks, and can choose the wrong order."], "caution": "The crystal's structure or ground state is in some doubt; see the notes after the results.", "structure": {"cell": {"a": 2.835, "c": 19.549}, "sites": [["Ti", "1a", 0, 0, 0], ["Ti", "2g", 0, 0, 0.1957], ["Ti", "2g", 0, 0, 0.3914], ["Ag", "1d", 0.5, 0.5, 0.5], ["Zn", "2h", 0.5, 0.5, 0.098], ["Zn", "2h", 0.5, 0.5, 0.2944]], "relaxed_in": "r²SCAN", "starting_structure": "a calculated one from the Alexandria database"}, "values": {"log_moment_slope_with_log_volume": 0.93, "hydrostatic_bulk_modulus_GPa": 116}, "ground_state": {"method": "r²SCAN", "program": "dft", "energy_above_hull_meV_per_atom": 23, "magnetic_order": "antiferromagnetic", "kind_of_order_is_decided_in_this_method": false}, "notes_on_the_results": {"notes": ["With 2% less and more volume (steps of 0.02 in ln V), and the shape and atoms relaxed, in the same magnetic order, the pressure changes by +2.41 and −2.21 GPa, which is a bulk modulus of 116 GPa. Each 1% of volume changes a by 0.35% and c by 0.30%.", "The integral of the spin density's size, which is 0.50 μB per atom, changes by −1.85% when squeezed and by +1.88% when stretched, so d ln m/d ln V is 0.93.", "The remaining notes are on the crystal's structure and ground state.", "The crystal's relaxation moved far from the starting structure.", "The magnetic order is undecided, since the lowest states are too close to rank with confidence."]}, "run_times": {"this_property": ["r²SCAN relaxation in a fixed cell, 5 runs (20 atoms, 288 k-points, spin-polarised): from 23 s (1 step) to 52 s (3 steps) on 16 vCPUs (AMD EPYC), summing to 3.5 min."]}}